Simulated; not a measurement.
{"material": "amorphous SiO₂/largely crystalline HfO₂ with an oxide layer of 75% Be and 25% In", "family": "dipole layers between amorphous silica and largely crystalline hafnia", "design": {"dopant": "In", "codopant": "Be", "share": 75}, "added_cations_1e14_per_cm2": {"Be": 5.44, "In": 1.81}, "method": "Learned potentials made this structure. NEP89 quenched the two films, and PET-MAD relaxed them, and then, with every mass set to 25 u, melted the middle of the stack at 5000 K, held it at 3200 K for 4.5 ps, cooled it to 1400 K in 9 ps and then to 100 K, and relaxed it. r²SCAN at 500 eV (PAW, Γ point, dipole correction) then relaxed it for up to 12 steps, towards 0.12 eV/Å. Atoms tagged 0 stayed where the potentials put them, and those tagged 2 moved as one body. The undoped stacks' and crystalline oxides' values were calculated beforehand in the DFT code, with the same PAW files. A threshold shift is the vacuum step of a blank, which is the same stack with a layer of HfO₂, less this stack's.", "check_against_measurements": "This method missed its check: for six elements, differences between mean shifts were 0.32 V off, where 0.25 was allowed and predicting no change gives 0.44. That supports a large change's direction, and not its size. The other quantities are unchecked. No measured shift was compared for Be. No measured shift was compared for In.", "limits": "There is no silicon channel, gate metal or fixed charge, and the layer was put at the interface by hand. The potentials have no explicit long-range electrostatics. PET-MAD's energies favour large dipoles more than r²SCAN's do, so it probably exaggerates differences between layers. The slab's free faces can set its gap. The melt's height is fixed by an assumed volume for each oxide, which the added thickness mostly repeats.", "note": "This is one small glass. Its step scatters from glass to glass by 0.6 to 1.2 V, depending on the layer, so only the mean of many is a prediction. A state's shares are as the DFT code divides it among the atoms, and another division would give other shares.", "zero_of_the_shifts": "The blank only adds HfO₂ to HfO₂, which should shift nothing, yet its vacuum step lies 0.26 ± 0.05 V from that of the stack with no layer, for an unknown cause. So the zero of these shifts is unsure by about that much, and those from the blank were mostly more negative than the measured ones.", "threshold_shift_of_all_cells_V": {"mean": 0.143, "standard_error": 0.076, "cells": 128, "mean_from_the_stack_with_no_layer": 0.407}, "r2SCAN": {"vacuum_step_hafnia_less_silica_eV": -0.529, "slab_gap_eV": 3.976, "highest_filled_state_shares": {"O": 0.94, "Si": 0.0, "Hf": 0.04, "Be": 0.01, "In": 0.01}, "lowest_empty_state_shares": {"O": 0.58, "Si": 0.09, "Hf": 0.1, "Be": 0.03, "In": 0.21}, "threshold_shift_V": -1.041, "largest_force_left_eV_per_angstrom": 0.08, "dopants": {"Be": {"effective_coordination_number": 2.97, "oxygen_bond_angstrom": 1.554, "share_of_its_oxygens_on_Si": 0.18, "share_of_its_oxygens_on_Hf": 1.0}, "In": {"effective_coordination_number": 4.71, "oxygen_bond_angstrom": 2.138, "share_of_its_oxygens_on_Si": 0.27, "share_of_its_oxygens_on_Hf": 0.82}}, "Si_O_Si_bridges": 44, "oxygens_on_one_Si": 8, "O_O_bonds": 0}, "structure_from_the_learned_potentials": {"cell_angstrom": [10.5, 10.5, 28.0], "elements": "O Si Si O O Si Si O O Si O O O O O O Si Si O O O O O Si O O O O O Si O O Si Si Si O O O O O Si O Si O O Si O Si O O O O O O Si Si Si O Si O Si O O O O O Si Si Si O O O O O O O Hf O O Hf Hf O Hf O Hf O O Hf O O O Hf O O Hf O Hf O O Hf O O O O Hf O O O Hf Hf O O O Hf O Hf O Hf O O O Hf O Hf O Hf O O O Hf O O Hf O O Hf O Hf O O O Hf O O O Be O Be O O Be O O O In O Be In Be Be O", "tags": "01110110100100100000110011110000010110001101001101000110001101001101100012212112121121211212222111121122221221122221211121122112121112212211212211111111111111111", "positions_angstrom": [[3.617, 1.126, 7.382], [1.472, 1.035, 10.877], [8.07, 0.824, 12.067], [8.314, 0.973, 10.443], [2.63, 7.328, 5.556], [7.158, 5.821, 11.636], [3.606, 9.916, 14.8], [6.095, 4.151, 5.793], [7.355, 7.083, 12.645], [1.507, 3.139, 6.178], [9.418, 0.23, 6.01], [2.138, 8.514, 9.898], [2.141, 4.634, 5.94], [0.182, 6.115, 6.002], [6.09, 2.971, 10.188], [10.441, 2.784, 5.846], [6.279, 2.517, 5.983], [1.749, 6.162, 6.332], [7.219, 9.412, 6.861], [8.988, 1.961, 7.932], [4.079, 9.427, 13.33], [9.314, 1.22, 13.001], [2.459, 2.173, 5.282], [8.832, 9.543, 6.962], [6.648, 4.414, 12.383], [4.656, 8.275, 11.122], [8.555, 8.108, 10.617], [2.242, 7.826, 12.344], [9.32, 8.074, 6.566], [2.61, 7.685, 8.651], [4.846, 8.746, 6.323], [6.202, 2.205, 7.582], [6.778, 5.261, 6.783], [8.366, 8.353, 12.261], [9.443, 6.507, 6.938], [0.263, 1.335, 9.846], [6.808, 1.82, 12.437], [1.699, 2.822, 7.773], [9.465, 6.393, 8.569], [7.808, 2.2, 5.531], [1.221, 8.423, 11.204], [6.027, 6.163, 10.523], [3.26, 8.761, 6.099], [0.329, 7.106, 10.806], [5.09, 1.649, 5.266], [9.194, 1.832, 6.308], [2.778, 1.675, 9.924], [3.919, 8.069, 12.526], [9.324, 9.931, 8.461], [8.591, 5.539, 10.89], [3.969, 6.852, 8.965], [2.619, 8.9, 7.577], [6.53, 4.688, 8.283], [1.092, 10.035, 11.453], [5.914, 2.994, 11.789], [3.077, 2.262, 8.409], [6.088, 8.315, 7.229], [6.265, 6.781, 6.738], [9.37, 6.776, 10.141], [1.982, 1.902, 12.148], [3.602, 1.123, 5.752], [4.352, 2.851, 12.174], [8.343, 5.433, 6.438], [1.749, 6.509, 7.939], [9.784, 8.31, 13.027], [7.018, 0.621, 16.91], [5.746, 3.326, 8.66], [9.328, 0.926, 9.178], [5.196, 7.386, 9.885], [5.972, 8.356, 8.861], [3.092, 10.142, 5.249], [4.138, 3.494, 8.51], [4.3, 2.532, 18.203], [0.228, 7.859, 20.728], [0.277, 9.61, 22.682], [1.583, 7.637, 17.106], [1.643, 9.609, 21.208], [9.482, 10.012, 15.543], [4.491, 9.133, 15.923], [6.892, 2.602, 21.226], [0.106, 7.741, 18.575], [5.481, 0.857, 20.738], [3.034, 2.6, 14.057], [1.572, 9.434, 19.075], [9.484, 4.353, 22.318], [2.651, 4.532, 14.74], [8.336, 9.606, 22.748], [10.452, 4.462, 18.676], [9.268, 6.232, 18.819], [8.003, 4.352, 20.939], [4.174, 6.662, 13.262], [6.892, 6.103, 21.226], [3.079, 9.607, 22.742], [8.338, 6.106, 22.748], [1.643, 2.608, 21.205], [6.829, 7.929, 16.87], [2.86, 9.24, 17.446], [1.25, 2.101, 14.72], [8.066, 5.682, 15.283], [6.895, 9.604, 21.221], [1.226, 6.594, 14.698], [8.697, 4.094, 17.712], [5.522, 2.602, 22.698], [5.476, 4.352, 20.74], [1.642, 6.109, 21.208], [2.758, 7.859, 20.924], [9.792, 1.682, 17.141], [8.006, 7.854, 20.934], [9.482, 7.855, 22.318], [5.325, 4.206, 18.619], [9.402, 7.664, 16.787], [5.478, 7.848, 20.739], [8.336, 2.602, 22.751], [9.484, 0.856, 22.317], [5.523, 6.101, 22.698], [2.365, 5.777, 13.226], [0.226, 4.358, 20.726], [5.956, 0.908, 18.549], [2.352, 4.419, 11.855], [6.898, 9.687, 19.076], [0.279, 2.608, 22.683], [9.941, 1.391, 14.923], [6.69, 2.738, 19.128], [4.225, 4.356, 22.32], [5.521, 9.605, 22.689], [2.07, 5.698, 16.463], [1.347, 6.024, 19.054], [2.76, 0.856, 20.922], [9.629, 9.654, 18.517], [4.225, 7.855, 22.32], [3.838, 5.006, 17.152], [2.12, 9.465, 15.303], [0.445, 0.833, 18.533], [2.756, 4.361, 20.924], [0.278, 6.106, 22.684], [8.121, 9.502, 17.198], [0.231, 0.862, 20.726], [4.226, 0.855, 22.318], [2.053, 0.767, 17.357], [1.051, 2.676, 19.135], [8.009, 0.855, 20.931], [7.888, 6.064, 17.183], [3.08, 2.608, 22.734], [3.079, 6.109, 22.739], [0.745, 4.451, 16.871], [4.829, 4.436, 16.092], [8.49, 2.731, 15.317], [2.918, 3.04, 11.456], [4.417, 7.92, 18.084], [6.306, 6.136, 19.039], [5.377, 7.43, 19.182], [4.188, 0.076, 18.235], [3.853, 1.001, 14.827], [4.985, 3.615, 14.809], [7.025, 4.04, 14.729], [6.233, 4.586, 16.847], [3.365, 1.369, 17.92], [0.068, 8.282, 15.026], [8.803, 2.848, 16.853], [5.345, 8.274, 16.886], [7.611, 9.786, 12.381]]}, "structure_after_r2SCAN": {"cell_angstrom": [10.5, 10.5, 28.0], "elements": "O Si Si O O Si Si O O Si O O O O O O Si Si O O O O O Si O O O O O Si O O Si Si Si O O O O O Si O Si O O Si O Si O O O O O O Si Si Si O Si O Si O O O O O Si Si Si O O O O O O O Hf O O Hf Hf O Hf O Hf O O Hf O O O Hf O O Hf O Hf O O Hf O O O O Hf O O O Hf Hf O O O Hf O Hf O Hf O O O Hf O Hf O Hf O O O Hf O O Hf O O Hf O Hf O O O Hf O O O Be O Be O O Be O O O In O Be In Be Be O", "tags": "01110110100100100000110011110000010110001101001101000110001101001101100012212112121121211212222111121122221221122221211121122112121112212211212211111111111111111", "positions_angstrom": [[3.617, 1.126, 7.382], [1.429, 1.025, 10.848], [7.965, 0.778, 12.018], [8.23, 0.939, 10.4], [2.63, 7.328, 5.556], [7.118, 5.778, 11.625], [3.428, 9.866, 14.742], [6.095, 4.151, 5.793], [7.306, 7.054, 12.615], [1.507, 3.139, 6.178], [9.418, 0.23, 6.01], [2.079, 8.485, 9.887], [2.141, 4.634, 5.94], [0.182, 6.115, 6.002], [6.106, 2.951, 10.166], [10.441, 2.784, 5.846], [6.279, 2.517, 5.983], [1.749, 6.162, 6.332], [7.219, 9.412, 6.861], [8.988, 1.961, 7.932], [3.986, 9.402, 13.293], [9.222, 1.151, 12.934], [2.459, 2.173, 5.282], [8.832, 9.543, 6.962], [6.573, 4.381, 12.353], [4.628, 8.235, 11.133], [8.489, 8.063, 10.566], [2.183, 7.811, 12.321], [9.32, 8.074, 6.566], [2.61, 7.685, 8.651], [4.846, 8.746, 6.323], [6.202, 2.205, 7.582], [6.778, 5.261, 6.783], [8.288, 8.331, 12.202], [9.443, 6.507, 6.938], [0.202, 1.355, 9.856], [6.714, 1.774, 12.404], [1.699, 2.822, 7.773], [9.465, 6.393, 8.569], [7.808, 2.2, 5.531], [1.156, 8.412, 11.197], [6.007, 6.136, 10.497], [3.26, 8.761, 6.099], [0.28, 7.077, 10.814], [5.09, 1.649, 5.266], [9.194, 1.832, 6.308], [2.732, 1.623, 9.883], [3.855, 8.022, 12.522], [9.324, 9.931, 8.461], [8.556, 5.498, 10.887], [3.969, 6.852, 8.965], [2.619, 8.9, 7.577], [6.53, 4.688, 8.283], [1.048, 10.028, 11.419], [5.847, 2.962, 11.752], [3.077, 2.262, 8.409], [6.088, 8.315, 7.229], [6.265, 6.781, 6.738], [9.335, 6.737, 10.141], [1.924, 1.906, 12.111], [3.602, 1.123, 5.752], [4.285, 2.837, 12.087], [8.343, 5.433, 6.438], [1.749, 6.509, 7.939], [9.72, 8.324, 12.937], [6.732, 0.519, 16.792], [5.746, 3.326, 8.66], [9.287, 0.922, 9.178], [5.194, 7.382, 9.887], [5.972, 8.356, 8.861], [3.092, 10.142, 5.249], [4.138, 3.494, 8.51], [4.024, 2.439, 18.073], [-0.054, 7.751, 20.624], [-0.005, 9.502, 22.579], [1.285, 7.576, 16.98], [1.361, 9.501, 21.104], [9.273, 9.936, 15.464], [4.272, 9.065, 15.875], [6.61, 2.494, 21.123], [-0.176, 7.653, 18.479], [5.198, 0.749, 20.634], [2.849, 2.542, 14.021], [1.296, 9.329, 18.973], [9.201, 4.245, 22.215], [2.442, 4.482, 14.662], [8.054, 9.498, 22.644], [10.195, 4.35, 18.566], [9.012, 6.128, 18.724], [7.721, 4.244, 20.836], [4.069, 6.612, 13.263], [6.61, 5.995, 21.122], [2.796, 9.499, 22.639], [8.055, 5.998, 22.644], [1.36, 2.5, 21.102], [6.559, 7.822, 16.78], [2.6, 9.146, 17.358], [1.07, 2.034, 14.67], [7.87, 5.586, 15.203], [6.613, 9.496, 21.118], [1.024, 6.526, 14.601], [8.437, 3.988, 17.619], [5.24, 2.494, 22.595], [5.194, 4.244, 20.636], [1.36, 6.001, 21.104], [2.476, 7.751, 20.82], [9.532, 1.59, 17.07], [7.724, 7.746, 20.831], [9.2, 7.747, 22.214], [5.068, 4.092, 18.526], [9.128, 7.586, 16.696], [5.195, 7.74, 20.636], [8.054, 2.494, 22.648], [9.202, 0.748, 22.213], [5.24, 5.992, 22.595], [2.234, 5.752, 13.168], [-0.056, 4.249, 20.623], [5.675, 0.804, 18.437], [2.259, 4.425, 11.77], [6.626, 9.585, 18.958], [-0.003, 2.5, 22.58], [9.761, 1.316, 14.875], [6.422, 2.626, 19.017], [3.943, 4.248, 22.217], [5.239, 9.496, 22.586], [1.813, 5.614, 16.392], [1.085, 5.923, 18.923], [2.478, 0.748, 20.818], [9.351, 9.56, 18.419], [3.943, 7.747, 22.217], [3.585, 4.93, 17.061], [1.929, 9.4, 15.186], [0.178, 0.73, 18.45], [2.474, 4.253, 20.82], [-0.004, 5.998, 22.581], [7.843, 9.411, 17.096], [-0.051, 0.754, 20.622], [3.944, 0.747, 22.215], [1.777, 0.665, 17.267], [0.792, 2.572, 19.034], [7.727, 0.747, 20.828], [7.644, 5.975, 17.094], [2.797, 2.499, 22.631], [2.797, 6.001, 22.636], [0.477, 4.366, 16.752], [4.584, 4.378, 16.008], [8.274, 2.63, 15.223], [2.862, 3.064, 11.444], [4.137, 7.802, 18.001], [6.041, 6.033, 18.944], [5.112, 7.319, 19.09], [3.9, -0.023, 18.184], [3.662, 0.95, 14.801], [4.76, 3.546, 14.735], [6.807, 3.95, 14.686], [5.984, 4.511, 16.755], [3.09, 1.266, 17.829], [-0.105, 8.22, 14.983], [8.554, 2.749, 16.757], [5.077, 8.156, 16.815], [7.496, 9.74, 12.309]]}, "run_times": ["melt and quench of 2 cells with the learned potential PET-MAD, 64 runs (161 atoms): 4,097 to 6,039 s each on 4 vCPUs (AMD EPYC).", "r²SCAN relaxation, 128 runs (161 atoms): 120 to 942 s each on 16 vCPUs (AMD EPYC, Intel Xeon).", "HSE06 single point, 4 runs (161 atoms): 430 to 622 s each on 16 vCPUs (AMD EPYC)."]}